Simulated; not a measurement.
{"property": "how strain changes a hop's barrier", "host": "monoclinic HfO2", "formula": "HfO2", "defect": "an interstitial Ag", "symbol": "Ag_i", "method": "Plane-wave PAW DFT, in a supercell of 144 sites with one k-point away from Γ, Gaussian smearing of 0.01 eV and no symmetry, at 0 K and without vibrations, dispersion or spin–orbit coupling. The starts are the lowest form and the highest saddle of the lowest path for long-range travel that a search with elastic bands had found in r²SCAN, without strain and with an older build. r²SCAN relaxed the atoms to 0.005 eV/Å without strain, and to 0.01 at each strain of the series. The saddle, to twice those forces, came from a minimum-mode search that tested its curvature and order once but not its ends, and was mostly followed by relaxations across that mode and our own Newton steps along it. HSE06 and PBEsol each moved the atoms again, without strain. Each method has its own lattice and elastic constants, and its cutoff's middle is 570 eV in r²SCAN, 510 eV in HSE06 and 510 eV in PBEsol. Each relaxed cell was searched for lower electronic states. A strained one starts from the unstrained structure and magnetic order, so another form may come lower under strain. Dipoles come from the stress less the perfect supercell's, averaged over the defect's own symmetry. Charged formation energies have Kumagai and Oba's correction, with r²SCAN's static permittivity and its slope in the strain. Their dipoles take the band edge's own slope, in place of the program's estimated offset. A barrier is a plain difference of energies.", "known_error": "This kind missed its check against measurements. The main methods missed five measured migration volumes, all small, by 93% of their mean size on average. Only one was in a host with a gap, germanium, where r²SCAN has the right sign but over twice the size. No saddle's anisotropy was checked. A migration volume can depend on the supercell's size, mostly in oxides and Ge. In r²SCAN a larger supercell changed 13 of 77 migration volumes by over 10% and 0.5 Å³, with a median of 19% among those. Ten of them were among the 32 in oxides, and two among the five in Ge.", "definitions": "Strain and stress are positive in tension. The conventional cell's a lies along x and its b in the plane of x and y, and tensors are listed as xx, yy, zz, yz, xz and xy. The elastic dipole is minus the formation energy's slope in the strain, with the atoms' chemical potentials fixed. The relaxation volume is that energy's slope in the pressure, where 1 Å³ is 6.24 meV/GPa. It's the crystal's change of volume at a fixed number of sites. An atom's listed neighbours are only its nearest, and may leave out bonds that are over about a tenth longer. A charged defect's values depend on where its electrons go, and have the Fermi level tied to the valence band's top unless they name the conduction band. Where a strain splits either edge, dipoles and slopes take its mean. The barrier is the saddle's energy over the lowest form's, which needn't lie beside it, and leaves out the defect's formation. The migration dipole is the saddle's less the mean over the lowest form's orientations, and a positive migration volume means that pressure raises the barrier. Under biaxial strain the crystal is a film on the named plane with a free face, and under uniaxial stress a bar along the named direction with free sides, both by linear elasticity.", "notes": ["Another saddle on the path lay within 0.15 eV of this one, and could become the highest under strain.", "Another path's top lay within 0.15 eV of this saddle, and could come lower under strain.", "This charge needn't be the stable one at a given Fermi level.", "At a biaxial strain of +2% in r²SCAN, the saddle may have changed its form, as an atom moved 0.37 Å and its energy is 24 meV lower than the stresses account for."], "host_crystal": {"space_group": "P2_1/c", "a_b_c_Å": {"r²SCAN": [5.113, 5.182, 5.295], "HSE06": [5.127, 5.174, 5.302], "PBEsol": [5.096, 5.177, 5.271]}, "β_in_r²SCAN_degrees": 99.5, "volume_per_atom_Å3": {"r²SCAN": 11.53, "HSE06": 11.56, "PBEsol": 11.43}, "bulk_modulus_GPa": {"r²SCAN": 195, "HSE06": 209, "PBEsol": 185}, "elastic_constants_in_r²SCAN_GPa": {"C11": 346, "C12": 180, "C13": 97, "C15": 48, "C22": 431, "C23": 173, "C25": -9, "C33": 280, "C35": 8, "C44": 96, "C46": -11, "C55": 100, "C66": 142}, "band_gap_eV": {"r²SCAN": 4.59, "HSE06": 5.72, "PBEsol": 3.97}, "gap_under_pressure_meV_per_GPa": {"r²SCAN": 5.4, "HSE06": 0.4, "PBEsol": 9.3}}, "lowest_form": {"charge": 1, "net_spin_μB": 0, "structure_in_r²SCAN": {"point_group_within_0.1_Å": "1", "in_words": "One Ag lies between the sites, with 3 O at 2.13 to 2.20 Å, 2 O at 2.40 to 2.41 Å, 2 Hf at 2.57 to 2.64 Å and 2 Hf at 2.84 to 2.88 Å. The host's other largest moves are O by 0.35 Å and O by 0.34 Å.", "nearest_atoms_Å": ["Ag 0.00 0.00 0.00", "O -0.62 1.36 1.51", "O -1.19 -1.71 0.54", "O 1.87 -0.98 -0.62", "O -0.51 -0.62 -2.25", "O 0.03 2.02 -1.31", "Hf 1.29 0.52 -2.16", "Hf -2.36 0.06 1.19", "Hf 0.72 -2.67 0.69", "Hf 0.75 2.71 0.63"]}, "Bader_charges_and_volumes_in_r²SCAN": "Ag +0.52 e and 13.5 Å³; the perfect host's Hf +2.73 e and 9.8 Å³; the perfect host's O -1.36 e and 12.4 Å³", "elastic_dipole_eV": {"r²SCAN": [11.3, 17.7, 13.8, -1.1, -4.0, 1.3], "HSE06": [11.5, 17.5, 14.6, -1.1, -4.1, 1.4], "PBEsol": [10.3, 16.7, 12.2, -1.3, -3.6, 1.2]}, "relaxation_volume_Å3": {"r²SCAN": 11.5, "HSE06": 11.1, "PBEsol": 11.0}, "relaxation_volume_with_the_Fermi_level_at_the_conduction_band_Å3": {"r²SCAN": 12.3, "HSE06": 11.1, "PBEsol": 12.5}}, "saddle": {"charge": 1, "net_spin_μB": 0, "structure_in_r²SCAN": {"point_group_within_0.1_Å": "1", "in_words": "One Ag lies between the sites, with 3 O at 2.05 to 2.17 Å, 1 O at 2.38 Å and 5 Hf at 2.66 to 2.85 Å. One Hf lies between the sites, with 3 O at 1.94 to 2.01 Å and 2 O at 2.19 to 2.26 Å. A site of Hf, which in the perfect crystal has 7 neighbours at a mean 2.15 Å, is empty, with 7 O at 2.17 to 2.46 Å from its middle. The host's other largest moves are O by 0.53 Å and O by 0.46 Å.", "nearest_atoms_Å": ["Ag -0.16 -0.25 2.17", "Hf 0.41 0.00 -1.51", "O 1.51 -0.94 -0.21", "O 1.01 1.85 -1.45", "O -0.98 -1.31 -2.13", "O 0.79 1.23 1.11", "O 1.20 -1.91 2.14", "O -1.80 -1.23 3.20", "O 1.64 -1.35 -2.71", "O -1.28 1.24 -2.35", "O -1.93 1.42 0.42", "O -1.46 -1.47 0.59", "Hf 2.40 -0.13 1.49", "Hf -1.18 0.29 4.65", "Hf -0.69 2.44 1.90", "Hf -0.71 -2.93 1.91", "Hf -2.93 -0.16 1.47"]}, "Bader_charges_and_volumes_in_r²SCAN": "Ag +0.51 e and 13.7 Å³; Hf +2.69 e and 10.8 Å³", "elastic_dipole_eV": {"r²SCAN": [22.5, 27.4, 20.7, -1.9, 2.1, 3.3], "HSE06": [23.0, 27.6, 21.7, -1.5, 2.0, 3.7], "PBEsol": [20.6, 25.9, 18.6, -2.1, 2.0, 2.7]}, "relaxation_volume_Å3": {"r²SCAN": 17.6, "HSE06": 17.4, "PBEsol": 16.8}, "relaxation_volume_with_the_Fermi_level_at_the_conduction_band_Å3": {"r²SCAN": 18.4, "HSE06": 17.4, "PBEsol": 18.3}}, "hop": {"largest_moves_between_its_ends": "Hf by (0.8, -0.3, -1.1) Å", "barrier_eV": {"r²SCAN": 2.61, "HSE06": 2.58, "PBEsol": 2.5}, "migration_dipole_eV": {"r²SCAN": [11.2, 9.7, 6.9, -1.9, 6.1, 3.3], "HSE06": [11.5, 10.1, 7.2, -1.5, 6.2, 3.7], "PBEsol": [10.4, 9.3, 6.4, -2.1, 5.6, 2.7]}, "migration_volume_Å3": {"r²SCAN": 6.1, "HSE06": 6.3, "PBEsol": 5.8}, "slopes_of_the_barrier": {"meV_per_%_of_biaxial_strain": {"(0 0 1)": {"r²SCAN": -124, "HSE06": -129, "PBEsol": -120}}, "meV_per_%_of_strain_under_uniaxial_stress": {"[1 0 0]": {"r²SCAN": -36, "HSE06": -37, "PBEsol": -33}}}, "classical_rates_with_an_assumed_prefactor_of_1e13_per_s": {"at_400_°C": {"log10_of_hops_per_s": {"r²SCAN": -6.6, "HSE06": -6.3, "PBEsol": -5.7}, "factor_at_1_GPa_of_pressure": {"r²SCAN": 0.52, "HSE06": 0.51, "PBEsol": 0.53}, "range_of_the_methods_in_decades": 0.8}, "at_1000_°C": {"log10_of_hops_per_s": {"r²SCAN": 2.7, "HSE06": 2.8, "PBEsol": 3.1}, "factor_at_1_GPa_of_pressure": {"r²SCAN": 0.71, "HSE06": 0.7, "PBEsol": 0.72}, "range_of_the_methods_in_decades": 0.4}}}, "agreement_of_the_methods": "Each of the defect's volumes and slopes has 3 methods. Of the 7 that aren't close to zero, they agree on every sign, and their range is a median 7% of the largest size.", "series_in_r²SCAN": {"hydrostatic_pressure": {"volume_change_%": [-1.5, 0.0, 1.5], "pressure_GPa": [2.81, 0.0, -3.03], "lowest_form": {"mean_distance_from_Ag_to_its_3_nearest_O_Å": [2.152, 2.161, 2.17]}, "saddle": {"mean_distance_from_Ag_to_its_3_nearest_O_Å": [2.115, 2.123, 2.133]}, "barrier_eV": [2.72, 2.613, 2.497]}, "biaxial_strain_on_(0 0 1)": {"strain_%": [-2.0, -1.0, 0.0, 1.0, 2.0], "stress_GPa": [-8.93, -4.41, 0.0, 4.25, 8.31], "volume_change_per_unit_strain": 1.05, "lowest_form": {"mean_distance_from_Ag_to_its_3_nearest_O_Å": [2.159, 2.159, 2.161, 2.163, 2.166]}, "saddle": {"mean_distance_from_Ag_to_its_3_nearest_O_Å": [2.115, 2.118, 2.123, 2.129, 2.134]}, "barrier_eV": [2.888, 2.744, 2.613, 2.493, 2.299]}, "uniaxial_stress_along_[1 0 0]": {"strain_%": [-1.0, 0.0, 1.0], "stress_GPa": [-2.36, 0.0, 2.48], "volume_change_per_unit_strain": 0.52, "lowest_form": {"mean_distance_from_Ag_to_its_3_nearest_O_Å": [2.156, 2.161, 2.166]}, "saddle": {"mean_distance_from_Ag_to_its_3_nearest_O_Å": [2.117, 2.123, 2.13]}, "barrier_eV": [2.65, 2.613, 2.576]}}, "run_times": ["r²SCAN relaxation and search for lower states of the perfect supercell, in the DFT code (144 atoms): 178 s on 16 vCPUs (AMD EPYC).", "r²SCAN relaxation and search for lower states, in the DFT code (145 atoms): 242 s on 16 vCPUs (AMD EPYC).", "r²SCAN relaxations and searches for lower states under strain of the perfect supercell, in the DFT code, 3 runs (144 atoms): 237 to 475 s each on 16 vCPUs (AMD EPYC).", "r²SCAN relaxations and searches for lower states under strain, in the DFT code (145 atoms): 1,816 s on 16 vCPUs (AMD EPYC).", "r²SCAN saddle search and search for lower states, in the DFT code (145 atoms): 744 s on 16 vCPUs (AMD EPYC).", "r²SCAN saddle searches and searches for lower states under strain, in the DFT code (145 atoms): 3,257 s on 16 vCPUs (AMD EPYC).", "HSE06 relaxation and search for lower states of the perfect supercell, in the DFT code (144 atoms): 42 s on one H200.", "HSE06 relaxation and search for lower states, in the DFT code (145 atoms): 46 s on one H200.", "HSE06 saddle search and search for lower states, in the DFT code (145 atoms): 57 s on one H200.", "PBEsol relaxation and search for lower states of the perfect supercell, in the DFT code (144 atoms): 105 s on 8 vCPUs (AMD EPYC).", "PBEsol relaxation and search for lower states, in the DFT code (145 atoms): 212 s on 8 vCPUs (AMD EPYC).", "PBEsol saddle search and search for lower states, in the DFT code (145 atoms): 302 s on 8 vCPUs (AMD EPYC)."]}